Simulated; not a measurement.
{"formula": "CsBaPO4", "space_group": "P2_1/m", "property": "relaxed structure and formation energy", "method": {"name": "r²SCAN", "program": "dft", "known_error": "On oxides and halides in our tests, it missed measured formation enthalpies by 0.07 eV per atom and volumes by 1% on average. Its competing phases and elements may have used any of our builds. Put on one zero, their energies agreed within 0.13 meV per atom in nine of ten, but about one magnetic run in fifty ended in another state."}, "notes": ["A learned potential took the relaxation's first steps, and DFT finished it. No distortion of lower symmetry was looked for, except any that an order of spins or orbitals brings, so the crystal may be unstable against one.", "The hull is built from a list of measured and predicted phases of these elements, in the same method. Most of those were relaxed by a learned potential and then loosely by DFT, which in a few left the potential's cell as it was.", "A label such as O1 counts that element's sites, in the structure's order.", "The formation energy is relative to bcc Cs, bcc Ba, black P (measured enthalpies usually start from red P or else from white P, which lies higher) and O₂ molecules.", "The gap in r²SCAN is typically 20 to 30% too narrow, by our tests."], "structure": {"cell": {"a": 6.177, "b": 5.785, "c": 8.19, "beta": 103.03}, "sites": [["Cs", "2e", 0.2271, 0.25, 0.4548], ["Ba", "2e", 0.2621, 0.25, 0.9562], ["P", "2e", 0.7168, 0.25, 0.8152], ["O", "2e", 0.8431, 0.25, 0.0029], ["O", "2e", 0.8861, 0.25, 0.7028], ["O", "4f", 0.4349, 0.5339, 0.2152]], "relaxed_in": "r²SCAN", "before_relaxation": {"source": "a calculated one from the Alexandria database", "space_group": "P2_1/m", "cell": {"a": 6.233, "b": 5.881, "c": 8.303, "beta": 102.6}, "sites": [["Cs", "2e", 0.2298, 0.25, 0.4545], ["Ba", "2e", 0.263, 0.25, 0.9578], ["P", "2e", 0.719, 0.25, 0.8154], ["O", "2e", 0.8434, 0.25, 0.0019], ["O", "2e", 0.8894, 0.25, 0.7036], ["O", "4f", 0.4329, 0.5355, 0.2145]]}}, "values": {"formation_energy_eV_per_atom": -2.827, "energy_above_hull_meV_per_atom": 27, "cohesive_energy_eV_per_atom": 5.32, "band_gap_eV": 5.25, "gap_is_direct": false, "least_direct_gap_eV": 5.31, "density_g_per_cm3": 4.25, "volume_Å3_per_atom": 20.37, "magnetic_order": "none", "dimensions_of_bonding": 3, "is_polar": false, "nearest_neighbours_Å": {"P–O": 1.54, "Ba–O": 2.7, "Cs–O": 3.05}, "neighbours": {"Cs": "8 O (7 at 3.05 to 3.27 and 1 at 3.92 Å) [1 more O at 4.12 Å]", "Ba": "8 O at 2.70 to 3.00 Å [1 more O at 3.52 Å]", "P": "4 O (1 at 1.54, 2 at 1.55 and 1 at 1.56 Å)", "O1": "1 P at 1.56 Å, 3 Ba (1 at 2.70 and 2 at 3.00 Å) and 1 Cs at 3.92 Å", "O2": "1 P at 1.54 Å, 1 Ba at 2.74 Å and 3 Cs (2 at 3.18 and 1 at 3.24 Å)", "O3": "1 P at 1.55 Å, 2 Ba at 2.70 and 2.87 Å and 2 Cs at 3.05 and 3.27 Å"}, "shortest_distances_of_other_pairs_Å": {"Ba–P": 3.27, "Cs–P": 3.7}, "lowest_mixture_of_other_formulas": [{"formula": "Ba3(PO4)2", "space_group": "R-3m", "share_of_atoms": 0.619, "formation_energy_eV_per_atom": -3.151, "structure_is_from": "the Materials Project"}, {"formula": "Cs3PO4", "space_group": "Pnma", "share_of_atoms": 0.381, "formation_energy_eV_per_atom": -2.348, "structure_is_from": "the Materials Project"}], "energy_above_that_mixture_meV_per_atom": 18}, "notes_on_the_results": {"notes": ["Through its 8 O, Ba shares edges with 4 Ba and 4 P, and corners with 2 Ba. Through its 4 O, P shares edges with 4 Ba. That count leaves out Cs.", "The crystal lies 27 meV per atom above another structure of this formula, one built by analogy with a form of KBaPO₄, in space group Pnma. That structure has a formation energy of −2.854 eV per atom and 17.5 Å³ per atom, and is listed with 28 atoms in its primitive cell. On its own mesh of k-points, that structure's gap is 6.0 eV in r²SCAN.", "The relaxed crystal is itself among the listed phases, one from Alexandria.", "No moments survive from a start with parallel spins.", "The band gap is indirect, from a point near k = (0, 0.3, 0) to Γ. The least direct gap lies at Γ. Here k is in the reciprocal axes of the conventional cell."]}, "run_times": {"relaxation_and_ground_state": ["The learned potential PET-MAD, first guess at the structure, which DFT may not use (14 atoms): 14 s on 4 vCPUs (AMD EPYC).", "r²SCAN single point, 2 runs (14 atoms): 24 s (36 k-points, spin-polarised) and 37 s (150 k-points) on 4 vCPUs (Intel Xeon Platinum 8488C).", "r²SCAN relaxation (14 atoms, 36 k-points, 5 steps): 7 s on 16 vCPUs (AMD EPYC).", "r²SCAN single point with band energies (14 atoms, 36 k-points, bands at 100 k-points): 14 s on 16 vCPUs (AMD EPYC).", "r²SCAN single point with band energies (14 atoms, 36 k-points, bands at 20 k-points): 15 s on 4 vCPUs (Intel Xeon 6975P-C).", "Together these used 12 vCPU-minutes."]}}